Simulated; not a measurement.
{"formula": "Ca3N2", "space_group": "R-3c", "property": "point defect", "of": {"defect": "interstitial N"}, "method": {"name": "HSE06 supercell at one k-point, with the atoms held where r²SCAN left them after a search in PBEsol, and corrected for its size", "program": "VASP 6.6.1, with our DFT code for the band gap and the permittivities, and pydefect 0.10.1 for the correction"}, "notes": ["Charges from +1 to −3 were calculated, in a supercell of 60 atoms whose images lie 10.9 Å apart. There, at one mean-value k-point, away from Γ, VASP relaxed 18 defect structures with PBEsol, and then, with r²SCAN, the best at each charge that the defect held. A relaxation stops, often at its first step in the second functional, once it is predicted to gain under 4 meV more in the first or 8 meV in the second, and that gain is counted. One that runs out of steps may have up to 50 meV left. The size correction (after Kumagai and Oba) uses a static permittivity of 13 to 20 by axis.", "Each charge's spin was chosen at a k-point that splits degenerate levels, and in PBEsol unless another came close there, so a higher one may be the true one. Only the nearest neighbours are listed, so longer bonds may be left out.", "The remaining notes are on the crystal's structure and ground state.", "A real form can lie above another if it is made at high pressure or temperature. DFT can also misrank two forms, as r²SCAN puts rutile above anatase, and hcp Co above bcc.", "The gap in r²SCAN is typically 20 to 30% too narrow, by our tests."], "caution": "Some of these results are doubtful; see the notes after them.", "structure": {"cell": {"a": 6.162, "c": 16.507}, "sites": [["Ca", "18e", 0.2991, 0, 0.25], ["N", "12c", 0, 0, 0.1461]], "relaxed_in": "r²SCAN", "starting_structure": "a calculated one from the Materials Project"}, "values": {"host_band_gap_eV": 1.72, "stable_charges": [1, 0, -1], "transition_levels": [{"charges": "+1/0", "above_valence_band_eV": 1.17, "below_conduction_band_eV": 0.54}, {"charges": "0/-1", "above_valence_band_eV": 1.42, "below_conduction_band_eV": 0.3}]}, "ground_state": {"method": "r²SCAN", "program": "our DFT code", "energy_above_hull_meV_per_atom": 17, "magnetic_order": "none"}, "notes_on_the_results": {"notes": ["VASP then ran HSE06 on three of the defect's structures and on the perfect cell, with the atoms held. Those are the states that were stable in r²SCAN or might become so, and the hybrid hasn't tested any other charge. The valence-band top is the perfect cell's highest level, moved by r²SCAN's step from its k-point to the true top, and the gap of 1.7 eV is HSE06's by our DFT code.", "As the Fermi level rises through the gap, the defect's charge goes from +1 to 0, then −1. (+1/0) lies 1.17 eV above the valence-band top and 0.54 eV below the conduction-band bottom. (0/−1) lies 1.42 eV above the valence-band top and 0.30 eV below the conduction-band bottom.", "Counting from the valence-band top, the study from r²SCAN's energies, in the same gap, has (+1/0) at 1.13 eV; (0/−1) at 1.32 eV.", "At a charge of −1, it has 1 N at 1.62 Å. At a charge of 0, with one unpaired electron and 86% of the atoms' spin on two N, it has 1 N at 1.40 Å. At a charge of +1, with two unpaired electrons and 86% of the atoms' spin on two N, it has 1 N at 1.31 Å.", "At a charge of +1, HSE06 leaves a force of 1.7 eV/Å, net of any in the perfect cell, on an atom, so that state might gain up to some tenths of an eV by relaxing.", "The remaining notes are on the crystal's structure and ground state.", "The crystal lies 17 meV per atom above another structure of this formula, one from the Materials Project in space group Ia-3."], "on_the_method": {"known_error": "This sort of defect wasn't checked systematically, but donors' levels deeper than 0.1 eV were 0.3 eV from measured ones on average, and anion vacancies' 0.5 eV."}}, "run_times": {"this_property": ["Our DFT code, r²SCAN single point (10 atoms, 4×4×4 k-mesh): 5 s on 4 vCPUs (Intel Xeon 6975P-C).", "Our DFT code, HSE06 single point with band energies (10 atoms, 108 k-points, bands at 1 k-point): 48 s on 16 vCPUs (Intel Xeon).", "Our DFT code, r²SCAN single point with band energies (10 atoms, 100 k-points, bands at 4 k-points): 6 s on 4 vCPUs (Intel Xeon).", "Our DFT code, r²SCAN DFPT Γ-point phonons, permittivity and Born charges with their ground state (10 atoms, 5×5×5 k-mesh, further k-points of its own for the field's response): 27 s on 16 vCPUs (AMD EPYC).", "pydefect, finite-size charge corrections, 22 runs: 2 to 3 s each on 4 vCPUs, summing to 50 s.", "Its runs, timed or not, include those on the perfect crystal, and the semilocal search for the defect's structures."]}}